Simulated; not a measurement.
{"formula": "In", "space_group": "Cmcm", "property": "plasma frequency and Fermi velocity", "method": {"name": "r²SCAN", "program": "The DFT code and BoltzTraP2 26.3.1", "known_error": "In our tests on 28 metals, its plasma frequencies missed the measured ones by 13% in the median and were mostly too high, most of all in the magnets Fe and FeSn, at 1.7 and 2.6 times the measured."}, "notes": ["BoltzTraP2 interpolated the bands from 605 irreducible k-points. The sums over the Fermi surface are at 300 K, without spin–orbit coupling. The plasma frequency is Drude's, unscreened. All electrons are taken to have one mean free path λ, which isn't calculated. Correlations that make electrons heavier are left out."], "caution": "The crystal's structure or ground state is in some doubt; see the notes after the results.", "values": {"plasma_frequency_eV": 9.87, "rms_fermi_velocity_1e5_m_per_s": 15.1, "resistivity_times_mean_free_path_1e-16_ohm_m2": 7.89, "lowest_plasma_frequency_eV": 9.19, "highest_plasma_frequency_eV": 10.31, "resistivity_times_mean_free_path_along_best_axis_1e-16_ohm_m2": 7.14, "resistivity_times_mean_free_path_along_worst_axis_1e-16_ohm_m2": 9.12}, "measured": ["Measured on In (I4/mmm): plasma energy 10.9 eV (unrestricted Drude plus two-Lorentz fit)."], "structure": {"cell": {"a": 3.966, "b": 4.94, "c": 5.442}, "sites": [["In", "4c", 0, 0.1744, 0.25]], "relaxed_in": "r²SCAN", "starting_structure": "a calculated one from the Alexandria database"}, "ground_state": {"method": "r²SCAN", "program": "dft", "energy_above_hull_meV_per_atom": 9, "magnetic_order": "none"}, "notes_on_the_results": {"notes": ["The plasma frequency is 10.31 eV along c, 10.07 along a and 9.19 along b, with a root mean square of 9.87. On their own k-mesh, these sums have 0.44 states per eV and atom at the Fermi level.", "The resistivity times λ is 7.14 × 10⁻¹⁶ Ω m² along c, 7.66 along a and 9.12 along b, with a harmonic mean of 7.89.", "The remaining notes are on the crystal's structure and ground state.", "Another structure of this formula, a measured one (COD 2100456) in space group I4/mmm, lies 8 meV per atom below the crystal."]}, "run_times": {"this_property": ["r²SCAN single point with band energies, 3 runs (2 atoms, 800 k-points): from 7 s (bands at 232 k-points) to 9 s (bands at 605 k-points) on 4 vCPUs (AMD EPYC), summing to 24 s.", "BoltzTraP2, band interpolation and Boltzmann transport, 2 runs (2 atoms): 11 s (3 bands, 232 irreducible k-points) and 18 s (4 bands, 605 irreducible k-points) on 4 vCPUs (Intel Xeon).", "Together these used 3.5 vCPU-minutes."]}}